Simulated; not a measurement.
{"formula": "Rb3Ac2PuO6", "space_group": "C2/m", "property": "magnetic ground state among collinear orders", "method": {"name": "r²SCAN", "program": "dft", "known_error": "On compounds of Ce, Yb and the actinides in our tests, it told rightly whether a magnet has a net moment or is an antiferromagnet in 29 of 41, and gave moments to 30 of 43 that have no magnetic order."}, "notes": ["The moments are spins alone, and a site's is that within a sphere whose radius is about 0.4 of its atom's shortest bond.", "The values with spin–orbit coupling rest on a further run, with no atom moved and the spins started along c. All the others leave it out. A small change in an actinide's spin doesn't show that the coupling matters little.", "A partly filled 5f shell has several states in r²SCAN, and a calculation can end in one that is up to 0.1 eV per atom above the lowest, with another gap and another ranking of the magnetic orders.", "The moments on plutonium are the spins alone, without the orbital moment, which opposes the spin and is usually as large or larger. The real moments on plutonium, and their order, may be quite different, or they may vanish. With five 5f electrons plutonium's real moment is about 1 μB at most, and with six it is zero, so a larger spin here doesn't mean a larger real moment.", "r²SCAN puts the filled 5f levels of plutonium too high and the empty ones too low, so the real gap may be much wider than r²SCAN's, as it was by 1.5 to 2 eV in our tests of three dioxides.", "With spin–orbit coupling a gap in r²SCAN is usually too narrow, so it needn't be nearer the real one than the gap without."], "caution": "Some of these results are doubtful; see the notes after them.", "structure": {"cell": {"a": 6.576, "b": 11.349, "c": 6.919, "beta": 108.59}, "sites": [["Rb", "2a", 0, 0, 0], ["Rb", "4g", 0, 0.3369, 0], ["Ac", "4h", 0, 0.1666, 0.5], ["Pu", "2d", 0, 0.5, 0.5], ["O", "4i", 0.2422, 0, 0.6851], ["O", "8j", 0.2204, 0.3412, 0.6838]], "relaxed_in": "r²SCAN", "starting_structure": "a calculated one from the Alexandria database"}, "values": {"magnetic_order": "antiferromagnetic", "kind_of_order_is_decided_in_this_method": false, "net_moment_μB_per_formula_unit": 0.0, "site_moments_μB": {"Pu": [4.42, -4.42]}, "with_spin_orbit": {"sizes_of_spin_moments_μB": {"Pu": 4.25}}, "without_it_on_the_same_k_points": {"sizes_of_spin_moments_μB": {"Pu": 4.42}}, "list_of_orders": [{"order": "the ground state's order (spins opposed in half of the Pu–Pu pairs at 6.56 Å, all at 6.58 Å and all at 6.92 Å)", "energy_meV_per_magnetic_atom": -0.9}, {"order": "spins opposed in half of the Pu–Pu pairs at 6.56 Å, all at 6.58 Å and none at 6.92 Å", "energy_meV_per_magnetic_atom": -0.8}, {"order": "spins opposed in all of the Pu–Pu pairs at 6.56 Å, none at 6.58 Å and none at 6.92 Å", "energy_meV_per_magnetic_atom": -0.5}, {"order": "spins opposed in all of the Pu–Pu pairs at 6.56 Å, none at 6.58 Å and all at 6.92 Å", "energy_meV_per_magnetic_atom": -0.4}, {"order": "parallel spins", "energy_meV_per_magnetic_atom": 0}]}, "ground_state": {"method": "r²SCAN", "program": "dft", "energy_above_hull_meV_per_atom": 22}, "notes_on_the_results": {"notes": ["By their coarse meshes of k-points, the list's energies can be several meV off.", "The lowest orders that were compared lie within 1 meV per magnetic atom of each other, so in this method the crystal would order only below about 10 K, if at all, unless other pairs of spins couple more strongly.", "The magnetic order is undecided, since the lowest states are too close to rank with confidence. One of them has a net moment of 5.0 μB per formula unit, and the values are for another. Spins are opposed in half of the Pu–Pu pairs at 6.56 Å and in all at 6.58 Å. The spins form alternating (1 1 −1) layers, 4.9 Å apart. With its spins parallel, the net moment is 5.00 μB per formula unit, which counts the spin outside the spheres too.", "This is the lowest state found from six collinear starts. The list's distances and energies, per Pu, are from rougher runs with fewer k-points, on the structure relaxed from parallel spins. With the full k-points, and relaxed only where that promised a gain, this state lies 0.7 meV per Pu below parallel spins. Relaxing this order promised next to no gain, so its structure is the one to which the parallel start relaxed. The gap depends on the order: in r²SCAN and on the same k-points, another state, with a net moment of 5.0 μB per formula unit, has a gap that is 0.08 eV narrower. The list leaves out further states, from −0.2 up."]}}